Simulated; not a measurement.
{"formula": "ScAl3C3", "space_group": "P6_3/mmc", "property": "Seebeck coefficient against doping and temperature", "of": {"carriers": "holes"}, "method": {"name": "Boltzmann equation at a constant relaxation time, on r²SCAN's bands with spin–orbit coupling", "program": "The DFT code and BoltzTraP2 26.3.1", "known_error": "In our tests on 18 doped crystals with gaps under 1 eV in r²SCAN, it missed 76 measured coefficients by 24 μV/K in the median, and nine in ten by under 100. Our checks add no k-points between the lines that a note describes, so a value can occasionally be off by several times what they show, above all where many bands cross near an edge, as in a supercell."}, "notes": ["Each mass is that of one parabolic band with as many holes and the same conductivity or Seebeck coefficient. Those are of the holes alone, and count the undoped crystal's own among them.", "The values without an axis are for grains of all orientations side by side.", "While one sign of carrier conducts, the coefficient depends on how the relaxation time changes with energy, and not on its length. The second set of values has scattering in proportion to the density of states, which in doped crystals missed measurements by more, nearly always falling short, and sometimes had the wrong sign.", "The highest power factor is sought among the dopings of 10¹⁷ to 10²¹ per cm³ that give the coefficient the carriers' own sign, and leave the Fermi level within 0.5 eV of the gap.", "Doping only moves the Fermi level in the static crystal's bands, which is crude at 10²¹ per cm³. Phonon drag and polarons are left out, and whether the crystal can be so doped or so heated isn't calculated.", "The remaining notes are on the crystal's structure and ground state.", "In an intermetallic compound, boride, carbide or silicide of a transition metal, the gap in r²SCAN can be too wide as well as too narrow."], "caution": "Some of these results are doubtful; see the notes after them.", "values": {"net_doping_per_cm3": [1e+18, 1e+19, 1e+20, 1e+21], "seebeck_coefficient_microvolt_per_K": {"300 K": [408, 222, 75, 34], "600 K": [19, 239, 136, 59], "900 K": [-39, 43, 173, null]}, "seebeck_coefficient_with_scattering_by_density_of_states_microvolt_per_K": {"300 K": [362, 176, 43, -5], "600 K": [180, 228, 86, -10], "900 K": [103, 138, 115, -1]}, "seebeck_coefficient_by_axis_microvolt_per_K": {"a": {"300 K": [399, 228, 82, 55], "600 K": [-257, 119, 154, 96], "900 K": [-238, -165, 186, 126]}, "c": {"300 K": [410, 220, 73, null], "600 K": [280, 286, 129, null], "900 K": [210, 230, 167, null]}}, "conductivity_over_relaxation_time_1e18_per_ohm_m_s": {"300 K": [0.078, 0.76, 6.7, 41], "600 K": [0.43, 0.8, 6.3, 40], "900 K": [1.9, 2.0, 6.0, 39]}, "conductivity_over_relaxation_time_by_axis_1e18_per_ohm_m_s": {"a": {"300 K": [0.026, 0.25, 2.4, 28], "600 K": [0.32, 0.34, 2.4, 29], "900 K": [1.6, 1.4, 2.6, 29]}, "c": {"300 K": [0.18, 1.8, 15, null], "600 K": [0.67, 1.7, 14, null], "900 K": [2.5, 3.1, 13, null]}}, "undoped_seebeck_coefficient_microvolt_per_K": {"300 K": -15, "600 K": -40, "900 K": -49}, "undoped_seebeck_coefficient_with_scattering_by_density_of_states_microvolt_per_K": {"300 K": 288, "600 K": 150, "900 K": 97}, "undoped_seebeck_coefficient_by_axis_microvolt_per_K": {"a": {"300 K": -434, "600 K": -300, "900 K": -245}, "c": {"300 K": 424, "600 K": 259, "900 K": 207}}, "undoped_conductivity_over_relaxation_time_1e18_per_ohm_m_s": {"300 K": 0.0096, "600 K": 0.43, "900 K": 1.9}, "undoped_conductivity_over_relaxation_time_by_axis_1e18_per_ohm_m_s": {"a": {"300 K": 0.0074, "600 K": 0.34, "900 K": 1.6}, "c": {"300 K": 0.014, "600 K": 0.6, "900 K": 2.5}}, "undoped_carriers_of_each_sign_per_cm3": {"300 K": 6.5e+16, "600 K": 3.1e+18, "900 K": 1.5e+19}, "fermi_level_below_the_valence_band_top_eV": {"300 K": [-0.06, 0.01, 0.13, 0.46], "600 K": [-0.11, -0.05, 0.11, 0.45], "900 K": [-0.1, -0.08, 0.07, 0.42]}, "conductivity_mass_in_electron_masses": {"300 K": [0.36, 0.37, 0.42, 0.68], "600 K": [0.41, 0.41, 0.45, 0.7], "900 K": [0.46, 0.46, 0.49, 0.73]}, "seebeck_mass_in_electron_masses": {"300 K": [0.54, 0.54, 0.56, 1.1], "600 K": [0.55, 0.56, 0.57, 1.0], "900 K": [0.59, 0.59, 0.62, null]}, "highest_power_factor_over_relaxation_time_1e10_W_per_m_K2_s": {"300 K": null, "600 K": null, "900 K": null}, "doping_at_that_power_factor_per_cm3": {"300 K": null, "600 K": null, "900 K": null}, "seebeck_coefficient_at_that_power_factor_microvolt_per_K": {"300 K": null, "600 K": null, "900 K": null}, "with_a_coefficient_of_at_least_100_microvolt_per_K": {"highest_power_factor_over_relaxation_time_1e10_W_per_m_K2_s": {"300 K": 4.4, "600 K": 12, "900 K": null}, "doping_at_that_power_factor_per_cm3": {"300 K": 3e+19, "600 K": 1e+20, "900 K": null}, "seebeck_coefficient_at_that_power_factor_microvolt_per_K": {"300 K": 138, "600 K": 138, "900 K": null}}, "gap_of_these_bands_eV": 0.29}, "structure": {"cell": {"a": 3.346, "c": 16.722}, "sites": [["Sc", "2a", 0, 0, 0], ["Al", "2c", "1/3", "2/3", 0.25], ["Al", "4f", "1/3", "2/3", 0.6295], ["C", "2d", "1/3", "2/3", 0.75], ["C", "4f", "1/3", "2/3", 0.0869]], "relaxed_in": "r²SCAN", "starting_structure": "a measured one from the Crystallography Open Database"}, "ground_state": {"method": "r²SCAN", "program": "dft", "energy_above_hull_meV_per_atom": 0, "magnetic_order": "none"}, "notes_on_the_results": {"notes": ["The undoped crystal's own electrons and holes change the coefficient by 10 μV/K or more up to 10¹⁹ per cm³ at 600 K and up to 10²⁰ at 900 K, and the second set's often at heavier doping and lower temperature too. Those values, of which some even have their sign reversed, hang on the gap, and on giving electrons and holes the same relaxation time. r²SCAN usually makes a gap too narrow. HSE06 gives these bands a gap of 0.74 eV.", "The bands have a gap of 0.29 eV, against a gap of 0.29 eV without spin–orbit coupling.", "The sums count the calculated bands' states within 1.2 eV of the band edges, with BoltzTraP2's limit on the Fermi function's argument (fd._FD_XMAX) set to 60. For the second set, our script finds the mean squared velocity at each energy in bins of 0.005 meV, on up to eight randomly shifted k-meshes.", "BoltzTraP2 interpolated the bands from 231 k-points that symmetry leaves distinct, and misses further points near the edges by about 1 meV. The crystal's lattice planes lie up to 16.7 Å apart, so each k-point near a band edge was put on a line of 12 across the zone, at right angles to those planes. As a check, the sums were repeated with lines of half as many, and with a Fourier series that is smoother from one line to the next, and on a coarser mesh of the interpolated bands, each time with other random shifts. That changes the given tables of Seebeck coefficients and conductivities by 5% or less, with a coefficient's size taken as at least 86 μV/K and at most 500. Any that it changes by over 5%, or doesn't give, is null, as is an axis's coefficient wherever its conductivity is. So is any mass or power factor that rests on one, or itself changes by over 10%, or whose best doping isn't settled.", "The undoped values hang on the gap, and the coefficient above all on the assumption that electrons and holes have the same relaxation time. At 300, 600 and 900 K the two sets disagree even in its sign, so the bands alone don't settle it. At 300 K they hold only for a perfect crystal, since a real one's defects can outnumber so few carriers."]}, "run_times": {"this_property": ["r²SCAN+SOC single point with band energies, 3 runs (14 atoms, 162 k-points): from 7 s (bands at 42 k-points) to 17 s (bands at 82 k-points) on 16 vCPUs (AMD EPYC), summing to 37 s.", "r²SCAN+SOC single point with band energies (14 atoms, 162 k-points, bands at 121 k-points): 96 s on 4 vCPUs (Intel Xeon).", "BoltzTraP2, band interpolation and Boltzmann transport, 4 runs (14 atoms, 7 bands): from 17 s to 42 s (both of those: 231 irreducible k-points) on 4 vCPUs (AMD EPYC), summing to 1.7 min.", "Together these used 23 vCPU-minutes."]}}